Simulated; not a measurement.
{"formula": "Tl2SrZrSe4", "space_group": "P2/m", "property": "refractive index and optical absorption", "method": {"name": "r²SCAN with spin–orbit coupling, by independent particles, with the shift that would give HSE06's gap without the coupling, and without excitons, local fields or phonons", "program": "dft", "known_error": "In our tests it missed 15 measured gaps of compounds of Tl, Pb or Bi by 0.4 eV on average, mostly too low, and eight refractive indices were 4% too high."}, "notes": ["Each transition is smeared by 0.1 eV, which limits how well an onset is placed."], "caution": "Some of these results are doubtful; see the notes after them.", "structure": {"cell": {"a": 7.346, "b": 4.104, "c": 7.926, "beta": 106.73}, "sites": [["Tl", "1a", 0, 0, 0], ["Tl", "1e", 0.5, 0.5, 0], ["Sr", "1f", 0, 0.5, 0.5], ["Zr", "1g", 0.5, 0, 0.5], ["Se", "2m", 0.2725, 0, 0.711], ["Se", "2n", 0.2928, 0.5, 0.2974]], "relaxed_in": "r²SCAN+rVV10", "starting_structure": "a calculated one from the Alexandria database"}, "values": {"refractive_index_at_long_wavelengths": 3.02, "electronic_permittivity": 9.12, "refractive_index_at_589_nm": 3.73, "refractive_index_at_589_nm_by_polarisation": {"nearly perpendicular to the bc plane": 3.27, "along b": 3.49, "at 4° from c": 4.35}, "birefringence_at_long_wavelengths": 0.42, "birefringence_at_589_nm": 1.078, "abbe_number": null, "onset_of_direct_absorption_at_1_per_μm_eV": 1.55, "onset_above_band_gap_eV": 1.03, "onset_of_direct_absorption_at_10_per_μm_eV": 2.07, "direct_absorption_at_589_nm_per_μm": 11, "efficiency_of_an_ideal_solar_cell_0.5_μm_thick_by_direct_absorption_percent": 7.2}, "ground_state": {"method": "r²SCAN+rVV10", "program": "dft", "energy_above_hull_meV_per_atom": 55, "magnetic_order": "none"}, "notes_on_the_results": {"notes": ["Every transition is moved up by 0.30 eV, which without the coupling would make the least direct gap 0.55 eV, as in HSE06. The coupling narrows r²SCAN's least direct gap by 0.03 eV, to 0.22 eV, which the shift makes 0.52 eV. It narrows r²SCAN's band gap by 0.03 eV, and the same change turns the 0.55 eV in HSE06 into 0.52 eV.", "Direct absorption that is under 1 per μm, but can still matter in a thick piece, begins at the least direct gap of 0.52 eV.", "Some polarisation reaches 1 per μm at 1.48 eV, and at 1.83 eV all of them do, a spread of 0.35 eV. The first polarisation lies along b and the last at 27° from a, 90° apart.", "Up to 8 eV, the mean ε₂, smoothed by 0.1 eV, has peaks of 9.7 at 3.2 eV and 10 at 4.8 eV.", "Light of 589 nm lies above the direct gap, so the index there is the real part of a complex one, which we haven't tested and which can change fast with the wavelength. The mean index rises by 0.1329 from 656 to 486 nm, for an Abbe number of 20.5, which doesn't count, since the crystal absorbs at or near those wavelengths.", "Sunlight (AM1.5G) offers 66.3 mA/cm² above the band gap of 0.52 eV, of which a film 500 nm thick on a mirror, with no reflection at its front, absorbs 32.6. With only the radiative loss of a perfect absorber with that gap, a film's efficiency would be 7.2%. That is as uncertain as the absorption near the edge.", "Without the coupling, by the same functional and shift, absorption would reach 1 per μm at 1.62 eV, which is 1.07 eV above its band gap of 0.55 eV; the spread between polarisations would be 0.39 eV; at 589 nm the absorption would be 9.4 per μm and the index 3.67; a film's efficiency would be 7.1%.", "The shift exceeds the unshifted direct gap with the coupling, so the strength of the absorption near the edge is uncertain.", "The onsets share the error of HSE06's gap. In our tests on 27 semiconductors to which it gave under 1 eV, HSE06 missed the measured gap by 0.2 eV on average.", "The remaining notes are on the crystal's structure and ground state.", "In r²SCAN+rVV10, a gap as narrow as this crystal's is often half the real one, or less."]}, "run_times": {"this_property": ["r²SCAN single point, 2 runs (8 atoms): 8 s (36 k-points) and 17 s (168 k-points) on 4 vCPUs (Intel Xeon).", "r²SCAN single point with band energies (8 atoms, 100 k-points, bands at 182 k-points): 9 s on 16 vCPUs (Intel Xeon).", "r²SCAN single point with band energies (8 atoms, 100 k-points, bands at 18 k-points): 22 s on 4 vCPUs (Intel Xeon).", "HSE06 single point with band energies, 2 runs (8 atoms, 72 k-points): 21 s (bands at 5 k-points) and 38 s (bands at 3 k-points) on 16 vCPUs (Intel Xeon).", "r²SCAN+SOC single point with band energies (8 atoms, 72 k-points, with a search for the band edges over many further k-points): 16 s on 16 vCPUs (AMD EPYC).", "r²SCAN+SOC ground state and band symmetries (8 atoms, 96 k-points): 1.7 min on 16 vCPUs (Intel Xeon).", "r²SCAN+SOC single point with independent-particle optics (8 atoms, 250 k-points, 2,000-point k-mesh for the optics, 214 bands): 9.2 min on 16 vCPUs (Intel Xeon).", "r²SCAN single point with independent-particle optics (8 atoms, 250 k-points, 2,000-point k-mesh for the optics, 107 bands): 60 s on 16 vCPUs (Intel Xeon).", "r²SCAN single point with independent-particle optics (8 atoms, 140 k-points, 70-point k-mesh for the optics, 107 bands, k·p interpolation between the k-points): 89 s on 4 vCPUs (Intel Xeon).", "Together these used 3.7 vCPU-hours."]}}